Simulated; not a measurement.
{"formula": "Ca11Mn2N10", "space_group": "Cm", "property": "relaxed structure and formation energy", "method": {"name": "r²SCAN", "program": "dft", "known_error": "On compounds other than oxides and halides in our tests, it missed measured formation enthalpies by 0.06 eV per atom and volumes by 1.6% on average. Its competing phases and elements may have used any of our builds. Put on one zero, their energies agreed within 0.13 meV per atom in nine of ten, but about one magnetic run in fifty ended in another state."}, "notes": ["The hull is built from a list of measured and predicted phases of these elements, in the same method. Most of those were relaxed by a learned potential and then loosely by DFT, which in a few left the potential's cell as it was.", "In our tests the cohesive energies of 22 transition metals missed by 0.4 eV per atom on average, and a compound carries its elements' errors in proportion.", "A label such as Ca1 counts that element's sites, in the structure's order.", "The formation energy is relative to fcc Ca, antiferromagnetic δ-Mn (lower in r²SCAN than its usual form) and N₂ molecules.", "Our list of phases has no other structure of this formula, so none was compared.", "r²SCAN can choose the wrong magnetic order, or give one to a crystal that really has none."], "caution": "Some of these results are doubtful; see the notes after them.", "structure": {"cell": {"a": 6.326, "b": 10.414, "c": 12.294, "beta": 93.58}, "sites": [["Ca", "2a", 0, 0, 0], ["Ca", "2a", -0.2027, 0, 0.6373], ["Ca", "2a", 0.2183, 0, 0.2556], ["Ca", "4b", 0.2068, 0.2152, 0.5026], ["Ca", "4b", 0.315, 0.305, 0.2477], ["Ca", "4b", 0.3983, 0.1935, 1.0167], ["Ca", "4b", 0.2519, 0.1965, 0.7558], ["Mn", "2a", 0.6283, 0, 0.3849], ["Mn", "2a", 0.5857, 0, 0.8778], ["N", "2a", 0.3122, 0, 0.8928], ["N", "2a", 0.8861, 0, 0.3657], ["N", "4b", 0.1051, 0.166, 0.1313], ["N", "4b", -0.0389, 0.1965, 0.6329], ["N", "4b", 0.2061, 0.3575, 0.9012], ["N", "4b", 0.4854, 0.1422, 0.3669]], "relaxed_in": "r²SCAN", "before_relaxation": {"source": "a calculated one from the Materials Project", "space_group": "Cm", "cell": {"a": 6.439, "b": 10.633, "c": 12.295, "beta": 90.51}, "sites": [["Ca", "2a", 0, 0, 0], ["Ca", "2a", 0.0247, 0, 0.7056], ["Ca", "2a", 0.1958, 0, 0.4483], ["Ca", "4b", 0.301, 0.306, 0.4674], ["Ca", "4b", 0.333, 0.2793, 0.1997], ["Ca", "4b", 0.3943, 0.1936, 0.9588], ["Ca", "4b", 0.4155, 0.195, 0.6969], ["Mn", "2a", 0.5917, 0, 0.3303], ["Mn", "2a", 0.6288, 0, 0.8275], ["N", "2a", 0.3492, 0, 0.8271], ["N", "2a", 0.8547, 0, 0.3567], ["N", "4b", 0.1008, 0.1887, 0.0746], ["N", "4b", 0.1096, 0.1663, 0.5811], ["N", "4b", 0.2543, 0.3568, 0.8203], ["N", "4b", 0.4759, 0.143, 0.3483]]}}, "values": {"formation_energy_eV_per_atom": -0.947, "energy_above_hull_meV_per_atom": 79, "cohesive_energy_eV_per_atom": 4.31, "band_gap_eV": 0.4, "gap_is_direct": true, "least_direct_gap_eV": 0.4, "density_g_per_cm3": 2.84, "volume_Å3_per_atom": 17.57, "magnetic_order": "ferromagnetic", "kind_of_order_is_decided_in_this_method": false, "net_moment_μB_per_formula_unit": 2.0, "dimensions_of_bonding": 3, "is_polar": true, "nearest_neighbours_Å": {"Mn–N": 1.66, "Ca–N": 2.3}, "neighbours": {"Ca1, Ca3 and Ca5": "5 N at 2.38 to 2.68 Å [distorted CaN₅ square pyramid]", "Ca2": "2 N at 2.30 Å (126° apart) [1 more N at 3.42 Å]", "Ca4 and Ca7": "4 N at 2.31 to 2.66 Å [CaN₄, with angles of 91 to 158°; more N from 3.34 Å]", "Ca6": "5 N at 2.37 to 2.56 Å [distorted CaN₅ square pyramid]", "Mn1 and Mn2": "3 N at 1.66 to 1.75 Å [MnN₃, with angles of 115, 116, 119 and 124°]", "N1 and N6": "1 Mn at 1.74 to 1.75 Å and 5 Ca at 2.44 to 2.68 Å", "N2": "1 Mn at 1.66 Å and 3 Ca (2 at 2.52 and 1 at 2.57 Å)", "N3": "6 Ca at 2.37 to 2.43 Å", "N4": "5 Ca at 2.30 to 2.38 Å", "N5": "1 Mn at 1.69 Å and 4 Ca at 2.48 to 2.62 Å"}, "shortest_distances_of_other_pairs_Å": {"Ca–Mn": 2.93, "Ca–Ca": 3.11}, "lowest_mixture_of_other_formulas": [{"formula": "Ca6MnN5", "space_group": "P6_3/mcm", "share_of_atoms": 0.522, "formation_energy_eV_per_atom": -1.025, "structure_is_from": "the Materials Project"}, {"formula": "Ca5MnN5", "space_group": "Pbcm", "share_of_atoms": 0.478, "formation_energy_eV_per_atom": -1.027, "structure_is_by_analogy": true}], "energy_above_that_mixture_meV_per_atom": 79}, "notes_on_the_results": {"notes": ["DFT reaches this structure both by itself and after a learned potential has taken the relaxation's first steps. No distortion of lower symmetry was looked for, except any that an order of spins or orbitals brings, so the crystal may be unstable against one.", "Another state ties with parallel spins, which are shown by convention.", "The lowest orders that were compared lie within 1 meV per magnetic atom of each other, so in this method the crystal would order only below about 10 K, if at all, unless other pairs of spins couple more strongly.", "The crystal's relaxation moved far from the starting structure.", "Through its 2 to 5 N, each Ca shares edges with 0 to 6 Ca and 0 to 1 Mn, and corners with 8 to 11 Ca (Ca–N–Ca 92 to 175°) and 0 to 2 Mn. Through its 3 N, each Mn shares edges with 3 Ca, and corners with 7 Ca.", "The relaxed crystal is itself among the listed phases, one from Alexandria.", "The magnetic order is undecided, since the lowest states are too close to rank with confidence.", "The band gap is direct, at the zone-boundary point k = (0, 1, 0). Both edges of the gap belong to the majority spin. Here k is in the reciprocal axes of the conventional cell.", "Without a U, the gap in r²SCAN of a compound with moments on an open d shell can be several times too narrow."]}, "run_times": {"relaxation_and_ground_state": ["The learned potential PET-OMat, first guess at the structure, which DFT may not use (23 atoms): 14 s on 4 vCPUs (AMD EPYC).", "r²SCAN single point, 61 runs (spin-polarised): from 12 s (23 atoms, 48 k-points, light settings) to 2.2 min (92 atoms, 24 k-points) on 16 vCPUs, summing to 37 min.", "r²SCAN single point, 3 runs (23 atoms): from 30 s (50 k-points, light settings) to 54 s (24 k-points, spin-polarised) on 4 vCPUs (AMD EPYC), summing to 1.9 min.", "r²SCAN relaxation, 10 runs (spin-polarised): from 28 s (23 atoms, 108 k-points, 2 steps) to 1.9 min (92 atoms, 18 k-points, 2 steps) on 16 vCPUs (AMD EPYC), summing to 12 min.", "r²SCAN single point with band energies, 2 runs (23 atoms, 96 k-points, spin-polarised): 37 s (bands at 13 k-points) and 83 s (bands at 108 k-points) on 16 vCPUs (AMD EPYC).", "Together these used 14 vCPU-hours."]}}